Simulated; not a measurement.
{"film": "amorphous In–Ga–Zn oxide (In:Ga:Zn = 3:1:1)", "defect": "one H in an oxygen vacancy", "method": "Plane-wave PAW DFT in VASP 6.6.1, with the potentials In_d, Ga_d_GW, Zn, O and H, at 450 eV, in a periodic amorphous cell of about 72 metal atoms, made self-consistent at the one k-point (¼, ¼, ¼). Each run begins with a rough one in PBEsol, which in a charged cell gives a BRMIX warning, as it starts from neutral atoms. Every run is a single point at a structure that r²SCAN relaxed in our DFT code, in a cell that a learned potential had quenched. A defect's structure is a minimum from a search about one site. It needn't be the lowest there, nor its charge the stable one. The cell has one defect for about 100 O, and a uniform background cancels any charge. Its O are matched to the perfect film's by the least movement, which also names any vacant site, and a distance from the defect is from the nearest of that site and its H. r²SCAN and LAK are meta-GGAs, and HSE06 is a screened hybrid. A quadrupole coupling, as NMR sees it, is C_Q = eQV_zz/h, where V_zz is the largest principal value in size of the electric field gradient at the nucleus, with the atoms at rest and no spin. η is that tensor's asymmetry, from 0 to 1, and near 1 the sign of C_Q means little. Q is 2.85783 for ²H, −25.58 for ¹⁷O, 772 for ¹¹⁵In, 107 for ⁷¹Ga and 122 for ⁶⁷Zn, in mb (Pyykkö, Mol. Phys. 116, 1328, 2018), the last good to 8%. The cores are frozen, so their polarisation is left out. The atoms described are any H, any hydroxyl's O, the nearest metal to any H on metal and, where electrons are trapped, the nearby metal or pair of metals whose spheres gain most s electrons in r²SCAN. Beside an H, those must also match the metals that hold the electrons in our DFT code. If that leaves no O or no metal, the most changed one is added, which is that within 4 Å whose 1s level the defect moves most, up or down. In, Ga and Zn count as bonded to O within 2.65, 2.35 and 2.5 Å, and to H within 2.45, 2.2 and 2.25, and H to O within 1.3.", "film's_making": "The film is modelled by 8 cubic, periodic and stoichiometric cells of 168 atoms, with no surface and no hydrogen of their own. A learned potential cooled each from a melt, at 10 K/ps from 1,900 to 700 K, at no pressure. r²SCAN relaxed the cells to zero pressure, though a cube keeps a shear stress of about 1 GPa, and aged them: it put a vacancy (neutral, and +2) or a proton at each O, or a hydride beside each metal atom, relaxed, undid that and relaxed again, and kept any form that was over 0.04 eV lower with no O–O or metal–metal bond. A wider search can still find lower ones. A sputtered or ALD film isn't made so, and its structure may differ.", "known_errors": "Against PySCF's r²SCAN with all electrons in 11 small molecules, the gradients at In, Ga and Zn were on average 10 to 12% too small with the usual potentials, and 2 to 4% with semicore ones, which free the next s and p shells. With either they were about 4% too small at O, and 3% too large at H. In four cells of amorphous InGaZnO₄, semicore potentials raised In's by 10%, Ga's by 9% and Zn's by 4%. No value here is corrected for that. In five defects' cells with the usual potentials, a cutoff of 600 eV or four k-points moved an element's in r²SCAN by under 1% on average. No larger cell was tried, and no second code has repeated a film.", "lab_check": "Against seven measured couplings of Zn, Ga and O in crystalline oxides and hydroxides, r²SCAN's median miss was 20%, which misses our bar of 15%, LAK's 20% and HSE06's 18%. r²SCAN's were 20 to 26% too small at three Ga, 43% at the one Zn, and up to 17% too large at three O. With semicore potentials, which we tried afterwards, its median miss was 18%. We found none at In or H, or in a film.", "series": "Quadrupole couplings: single H atoms in oxygen vacancies in amorphous In–Ga–Zn oxide (In:Ga:Zn = 3:1:1)", "cell": {"name": "cell 2, site 160", "atoms_with_no_defect": "In42 Ga14 Zn14 O98", "side_Å": 12.91, "film's_density_g/cm³": 6.27}, "charge": "−1", "hydrogen_is": "H on metal", "metals_about_the_vacant_site_in_the_perfect_film": "In3", "atoms_within_4_Å_of_the_defect_or_described_below,_by_their_numbers_in_this_cell,_xyz_in_Å": "the vacant site: -0.82 -1.11 -0.58; H 167: 0.00 0.00 0.00; In 2: -1.62 -0.75 0.96; In 14: 1.24 -0.90 -0.94; In 31: -1.40 -2.84 -1.17; O 100: 0.07 2.55 -0.06; O 137: 0.67 -2.78 -2.00; O 88: 2.48 1.11 -0.85; O 145: 2.45 -1.17 0.86; O 113: -0.19 -2.03 2.05; O 116: -2.77 0.93 -0.04; O 92: -1.38 0.80 2.54; O 111: -1.67 -2.23 -3.25; O 90: 0.74 -0.05 -2.98; O 77: 1.67 1.22 2.34; In 36: -0.12 2.52 2.03; In 28: 1.35 -0.95 2.90; Ga 47: 1.59 2.74 -1.06; Zn 64: 3.13 0.73 1.02; Ga 53: -2.58 -0.71 -3.62; O 155: -3.92 -0.80 -2.30; In 32: -1.90 2.96 -0.66; O 82: -2.97 -1.97 2.19; O 112: -3.26 -3.85 -0.59; In 11: 0.38 -1.92 -4.03; O 73: 3.01 -1.74 -1.81", "about_this_form": ["In r²SCAN this form's highest filled level lies over the conduction edge or within 0.3 eV of it, so in a larger cell the band may take its electrons.", "Its H is bonded as at charge +1, and metals nearby trap the two further electrons. Except in Ga-rich films with no In, such forms nearly always lie over their site's form at +1 in HSE06, even with the Fermi level at the conduction edge."], "nuclei": [{"nucleus": "²H of atom 167", "is": "an H on metal", "neighbours_(and_how_many_O_each_metal_has)": "In at 1.80 Å (5 O), In at 2.02 Å (4 O); nearest O at 2.56 and 2.85 Å", "C_Q_MHz": {"r²SCAN": 0.06, "LAK": 0.062, "HSE06": 0.061}, "η": {"r²SCAN": 0.19, "LAK": 0.19, "HSE06": 0.19}}, {"nucleus": "¹⁷O of atom 112", "is": "the most changed O within 4 Å", "neighbours_(and_how_many_O_each_metal_has)": "Ga at 1.84 Å (5 O), Zn at 1.97 Å (5 O), In at 2.17 Å (6 O), In at 2.20 Å (4 O)", "from_the_defect_Å": 3.68, "in_the_perfect_film": "Ga at 1.85 Å (5 O), In at 2.07 Å (5 O), Zn at 2.14 Å (5 O), In at 2.23 Å (6 O)", "moved_from_there_Å": 0.34, "in_the_perfect_film_in_r²SCAN": {"C_Q_MHz": 2.94, "η": 0.78}, "C_Q_MHz": {"r²SCAN": -1.9, "LAK": -1.84, "HSE06": -2.04}, "η": {"r²SCAN": 0.7, "LAK": 0.71, "HSE06": 0.52}}, {"nucleus": "¹¹⁵In of atom 14", "is": "the nearest metal to an H on metal", "neighbours": "O at 2.14, 2.18, 2.24, 2.27 and 2.36 Å; H at 1.80 Å; nearest metal Ga at 3.04 Å", "from_the_defect_Å": 1.8, "in_the_perfect_film": "O at 2.08, 2.14, 2.18, 2.24, 2.28 and 2.35 Å; nearest metal Ga at 3.01 Å", "moved_from_there_Å": 0.07, "in_the_perfect_film_in_r²SCAN": {"C_Q_MHz": -208, "η": 0.98}, "C_Q_MHz": {"r²SCAN": -287, "LAK": -287, "HSE06": -298}, "η": {"r²SCAN": 0.87, "LAK": 0.85, "HSE06": 0.87}}, {"nucleus": "¹¹⁵In of atom 31", "is": "a metal with a share of the trapped electrons", "neighbours": "O at 2.19, 2.20, 2.23 and 2.24 Å; nearest metal In at 2.99 Å", "from_the_defect_Å": 1.92, "in_the_perfect_film": "O at 2.07, 2.07, 2.10, 2.11 and 2.16 Å; nearest metal In at 3.21 Å", "moved_from_there_Å": 0.3, "s_electrons_gained_in_r²SCAN": 0.17, "in_the_perfect_film_in_r²SCAN": {"C_Q_MHz": 302, "η": 0.35}, "C_Q_MHz": {"r²SCAN": 326, "LAK": 329, "HSE06": 343}, "η": {"r²SCAN": 0.68, "LAK": 0.77, "HSE06": 0.71}}], "other_atoms_within_4_Å": {"columns": "the atom (and its neighbours), its distance from the defect in Å, C_Q in MHz in the perfect film in r²SCAN, the same here in r²SCAN, LAK and HSE06, and η here in r²SCAN", "rows": ["In 2 (4 O and 1 H, was 5 O) 1.77 199 73 79 84 0.39", "O 100 (In2Ga) 2.56 4.17 5.31 4.96 5.53 0.64", "O 137 (In4) 2.66 3.19 -3.55 -3.34 -3.52 0.81", "O 88 (In2GaZn) 2.85 2.93 3.90 3.74 4.03 0.30", "O 145 (In2GaZn) 2.85 2.56 -2.19 -2.07 -2.32 0.87", "O 113 (In3) 2.85 5.33 4.99 4.62 5.24 0.60", "O 116 (In3Ga) 2.87 1.97 2.16 2.00 2.25 0.24", "O 92 (In2Ga) 3.00 5.46 5.30 5.00 5.55 0.61", "O 111 (In3Ga) 3.02 -3.19 -2.88 -2.80 -2.99 0.29", "O 90 (In4) 3.05 1.65 1.45 1.31 1.63 0.29", "O 77 (In3Zn) 3.12 -1.50 -1.11 -0.99 -1.21 0.61", "In 36 (6 O) 3.24 -104 -165 -164 -173 0.80", "In 28 (6 O) 3.33 -302 -319 -316 -338 0.46", "Ga 47 (4 O) 3.34 20.4 20.1 20.1 20.7 0.15", "Zn 64 (4 O) 3.37 12.2 -12.1 -12.4 -12.4 0.69", "Ga 53 (4 O) 3.53 -20.5 -21.9 -22.1 -22.9 0.36", "O 155 (In2Ga2) 3.56 4.43 3.80 3.65 3.90 0.64", "In 32 (5 O) 3.58 301 378 371 396 0.28", "O 82 (In3Ga) 3.61 2.71 1.94 1.87 1.95 0.62", "In 11 (6 O) 3.74 -128 -125 -123 -133 0.41", "O 73 (In2GaZn) 3.92 1.94 -1.79 1.77 -1.90 0.98"]}, "run_times": ["r²SCAN ground state, with core levels and field gradients, in VASP, 2 runs (168 atoms): 648 to 664 s each on 16 vCPUs (AMD EPYC, Intel Xeon).", "LAK ground state, with core levels and field gradients, in VASP (168 atoms): 829 s on 16 vCPUs (AMD EPYC).", "HSE06 ground state, with core levels and field gradients, in VASP (168 atoms): 4,237 s on 16 vCPUs (AMD EPYC)."]}